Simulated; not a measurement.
{"series": "Fluorite oxides with 2 Ba on cation sites and 2 anion vacancies, in a cell of 32 formula units, as a (001) film at 0% strain", "what_changes": "the host", "about": "These values are gathered from the members' own records, and the series may have further members that aren't given here. A pair of members is compared in the methods that have both. The methods disagree on it if two put it in opposite orders, each by more than any stated margin, and it's otherwise too close to tell if one is within that margin. Signs are counted likewise. A percentage is null where the mean size is within the margin. Agreement between methods doesn't show that they're right.", "quantities": [{"quantity": "the monoclinic (P2₁/c) phase's energy over that of the polar phase in the film's named orientation, in meV per formula unit", "methods_and_checks": ["DFT, from structures that the learned potential PET-MAD proposed. Each semilocal functional has its own relaxations, and any other method is a single point on those of r²SCAN+rVV10. A film is a bulk cell, strained from its own composition's stress-free polar phase. This phase takes its lowest orientation on that plane in r²SCAN+rVV10, while the polar one that it's set against isn't turned. The other methods mostly keep that orientation, which needn't be their lowest. The nearest checks against measurements follow, for r²SCAN+rVV10. The tetragonal phase's energy over the monoclinic's at 0 K, against the heats of that change in hot HfO2 and ZrO2: 28% too high on 2 values (mark 30%); the change is 98% off. This missed our marks. Whether the dopants with which one lab found a high remanent polarisation (Y, La, Sr, Ba, Nd, Sm and Er) favour polar over monoclinic HfO2, at 6.25%, more than those with a low one (Al, Ga, In, Mg, Co and Ni): 42 of 42 pairs go the right way. This met our marks. The order within either group wasn't tested. Which way HfO2's phases move with more Y, Sr, Ba, Mg or Ce, against experiment: 5 of 6 go the right way. This met our marks. The wrong one is Mg's."], "members": [{"member": "Hf0.5Zr0.5O2", "r²SCAN": -21.9, "PBEsol": -24.0, "LDA": -13.7, "HSE06": -28.4}, {"member": "HfO2", "r²SCAN": 12.7, "PBEsol": 9.9, "LDA": 23.7, "HSE06": 2.6}, {"member": "ZrO2", "r²SCAN": -19.7, "PBEsol": -22.5, "LDA": -11.9, "HSE06": -27.5}]}, {"quantity": "the tetragonal (P4₂/nmc) phase's energy over that of the polar phase in the film's named orientation, in meV per formula unit", "methods_and_checks": ["DFT, from structures that the learned potential PET-MAD proposed. Each semilocal functional has its own relaxations, and any other method is a single point on those of r²SCAN+rVV10. A film is a bulk cell, strained from its own composition's stress-free polar phase. This phase takes its lowest orientation on that plane in r²SCAN+rVV10, while the polar one that it's set against isn't turned. The other methods mostly keep that orientation, which needn't be their lowest. The nearest checks against measurements follow, for r²SCAN+rVV10. The tetragonal phase's energy over the monoclinic's at 0 K, against the heats of that change in hot HfO2 and ZrO2: 28% too high on 2 values (mark 30%); the change is 98% off. This missed our marks. Whether the dopants with which one lab found a high remanent polarisation (Y, La, Sr, Ba, Nd, Sm and Er) favour polar over monoclinic HfO2, at 6.25%, more than those with a low one (Al, Ga, In, Mg, Co and Ni): 42 of 42 pairs go the right way. This met our marks. The order within either group wasn't tested. Which way HfO2's phases move with more Y, Sr, Ba, Mg or Ce, against experiment: 5 of 6 go the right way. This met our marks. The wrong one is Mg's."], "members": [{"member": "Hf0.5Zr0.5O2", "note": "Its own record lists a doubt. The cell that is listed as tetragonal is so only on average. It has distorted with the cell's own period, and only 36% of the Hf and Zr that could have eight bonds keep them. An undistorted tetragonal phase would lie higher.", "r²SCAN": 13.9, "PBEsol": 8.4, "LDA": 4.1, "HSE06": 8.9}, {"member": "HfO2", "note": "Its own record lists a doubt. The cell that is listed as tetragonal is so only on average. It has distorted with the cell's own period, and only 31% of the Hf and Zr that could have eight bonds keep them. An undistorted tetragonal phase would lie higher.", "r²SCAN": 21.0, "PBEsol": 15.2, "LDA": 13.9, "HSE06": 14.9}, {"member": "ZrO2", "note": "Its own record lists a doubt. The cell that is listed as tetragonal is so only on average. It has distorted with the cell's own period, and only 31% of the Hf and Zr that could have eight bonds keep them. An undistorted tetragonal phase would lie higher. In LDA, the tetragonal phase distorted past our own limits for counting it as that phase.", "r²SCAN": 35.6, "PBEsol": 25.5, "HSE06": 33.4}]}, {"quantity": "the best-oriented polar phase's energy over that of the polar phase in the film's named orientation, in meV per formula unit", "methods_and_checks": ["DFT, from structures that the learned potential PET-MAD proposed. Each semilocal functional has its own relaxations, and any other method is a single point on those of r²SCAN+rVV10. A film is a bulk cell, strained from its own composition's stress-free polar phase. This phase takes its lowest orientation on that plane in r²SCAN+rVV10, while the polar one that it's set against isn't turned. The other methods mostly keep that orientation, which needn't be their lowest. The nearest checks against measurements follow, for r²SCAN+rVV10. The tetragonal phase's energy over the monoclinic's at 0 K, against the heats of that change in hot HfO2 and ZrO2: 28% too high on 2 values (mark 30%); the change is 98% off. This missed our marks. Whether the dopants with which one lab found a high remanent polarisation (Y, La, Sr, Ba, Nd, Sm and Er) favour polar over monoclinic HfO2, at 6.25%, more than those with a low one (Al, Ga, In, Mg, Co and Ni): 42 of 42 pairs go the right way. This met our marks. The order within either group wasn't tested. Which way HfO2's phases move with more Y, Sr, Ba, Mg or Ce, against experiment: 5 of 6 go the right way. This met our marks. The wrong one is Mg's."], "members": [{"member": "Hf0.5Zr0.5O2", "r²SCAN+rVV10": 0.0, "r²SCAN": 0.0, "PBEsol": 0.0, "LDA": 0.0, "HSE06": 0.0}, {"member": "HfO2", "r²SCAN+rVV10": 0.0, "r²SCAN": 0.0, "PBEsol": 0.0, "LDA": 0.0, "HSE06": 0.0}, {"member": "ZrO2", "r²SCAN+rVV10": 0.0, "r²SCAN": 0.0, "PBEsol": 0.0, "LDA": 0.0, "HSE06": 0.0}], "agreement": {"margin": 2.0, "all methods": {"on_each_member's_sign": {"agree": 0, "disagree": 0, "too_close_to_tell": 3}, "on_each_pair's_order": {"agree": 0, "disagree": 0, "too_close_to_tell": 3}}, "r²SCAN against r²SCAN+rVV10": {"on_each_member's_sign": {"agree": 0, "disagree": 0, "too_close_to_tell": 3}, "on_each_pair's_order": {"agree": 0, "disagree": 0, "too_close_to_tell": 3}, "mean_difference": 0.0, "mean_absolute_difference_as_percent_of_the_mean_size": null, "mean_absolute_difference_in_changes_between_members_as_percent_of_their_mean_size": null}, "PBEsol against r²SCAN+rVV10": {"on_each_member's_sign": {"agree": 0, "disagree": 0, "too_close_to_tell": 3}, "on_each_pair's_order": {"agree": 0, "disagree": 0, "too_close_to_tell": 3}, "mean_difference": 0.0, "mean_absolute_difference_as_percent_of_the_mean_size": null, "mean_absolute_difference_in_changes_between_members_as_percent_of_their_mean_size": null}, "LDA against r²SCAN+rVV10": {"on_each_member's_sign": {"agree": 0, "disagree": 0, "too_close_to_tell": 3}, "on_each_pair's_order": {"agree": 0, "disagree": 0, "too_close_to_tell": 3}, "mean_difference": 0.0, "mean_absolute_difference_as_percent_of_the_mean_size": null, "mean_absolute_difference_in_changes_between_members_as_percent_of_their_mean_size": null}, "HSE06 against r²SCAN+rVV10": {"on_each_member's_sign": {"agree": 0, "disagree": 0, "too_close_to_tell": 3}, "on_each_pair's_order": {"agree": 0, "disagree": 0, "too_close_to_tell": 3}, "mean_difference": 0.0, "mean_absolute_difference_as_percent_of_the_mean_size": null, "mean_absolute_difference_in_changes_between_members_as_percent_of_their_mean_size": null}}}, {"quantity": "the polar phase's gap, in eV", "methods_and_checks": ["DFT, from structures that the learned potential PET-MAD proposed. Each semilocal functional has its own relaxations, and any other method is a single point on those of r²SCAN+rVV10. A film is a bulk cell, strained from its own composition's stress-free polar phase. The gap counts a defect's level. The nearest checks against measurements follow. The HSE06 gap, against a film of Hf0.5Zr0.5O2: 6% too high on 1 value (mark 10%). This met our marks."], "members": [{"member": "Hf0.5Zr0.5O2", "r²SCAN+rVV10": 4.25, "r²SCAN": 4.27, "PBEsol": 3.72, "LDA": 3.71, "HSE06": 5.32}, {"member": "HfO2", "r²SCAN+rVV10": 4.37, "r²SCAN": 4.41, "PBEsol": 3.81, "LDA": 3.78, "HSE06": 5.44}, {"member": "ZrO2", "r²SCAN+rVV10": 4.15, "r²SCAN": 4.18, "PBEsol": 3.64, "LDA": 3.62, "HSE06": 5.21}], "agreement": {"margin": 0.03, "all methods": {"on_each_member's_sign": {"agree": 3, "disagree": 0}, "on_each_pair's_order": {"agree": 3, "disagree": 0}}, "r²SCAN against r²SCAN+rVV10": {"on_each_member's_sign": {"agree": 3, "disagree": 0}, "on_each_pair's_order": {"agree": 3, "disagree": 0}, "mean_difference": 0.03, "mean_absolute_difference_as_percent_of_the_mean_size": 0.7, "mean_absolute_difference_in_changes_between_members_as_percent_of_their_mean_size": 9.1}, "PBEsol against r²SCAN+rVV10": {"on_each_member's_sign": {"agree": 3, "disagree": 0}, "on_each_pair's_order": {"agree": 3, "disagree": 0}, "mean_difference": -0.533, "mean_absolute_difference_as_percent_of_the_mean_size": 12.5, "mean_absolute_difference_in_changes_between_members_as_percent_of_their_mean_size": 22.7}, "LDA against r²SCAN+rVV10": {"on_each_member's_sign": {"agree": 3, "disagree": 0}, "on_each_pair's_order": {"agree": 3, "disagree": 0}, "mean_difference": -0.553, "mean_absolute_difference_as_percent_of_the_mean_size": 13.0, "mean_absolute_difference_in_changes_between_members_as_percent_of_their_mean_size": 27.3}, "HSE06 against r²SCAN+rVV10": {"on_each_member's_sign": {"agree": 3, "disagree": 0}, "on_each_pair's_order": {"agree": 3, "disagree": 0}, "mean_difference": 1.07, "mean_absolute_difference_as_percent_of_the_mean_size": 25.1, "mean_absolute_difference_in_changes_between_members_as_percent_of_their_mean_size": 4.5}}}, {"quantity": "the barrier to uniform reversal across the cation planes, in meV per formula unit", "methods_and_checks": ["DFT, from structures that the learned potential PET-MAD proposed. Each semilocal functional has its own relaxations, and any other method is a single point on those of r²SCAN+rVV10. A film is a bulk cell, strained from its own composition's stress-free polar phase. A barrier is its top over the starting state, so it leaves out the larger climb from any lower structure on the way. Barriers have no measured values. The nearest checks against measurements follow, for r²SCAN+rVV10. The steepest slope of a uniform reversal's energy against its polarisation, on the route where it's least, against the coercive fields along c of (111) HfO2 films with Ce, Y or Zr: 7.7 times as large on 5 values (mark 50%). This missed our marks. Films switch by nuclei and moving walls."], "members": [{"member": "Hf0.5Zr0.5O2", "r²SCAN+rVV10": 128.0, "r²SCAN": 136.6, "PBEsol": 128.0, "LDA": 127.5, "HSE06": 149.2}, {"member": "HfO2", "r²SCAN+rVV10": 141.4, "r²SCAN": 150.1, "PBEsol": 140.0, "LDA": 139.4, "HSE06": 160.8}, {"member": "ZrO2", "r²SCAN+rVV10": 115.5, "r²SCAN": 124.5, "PBEsol": 117.4, "LDA": 116.7, "HSE06": 138.9}], "agreement": {"margin": 2.0, "all methods": {"on_each_member's_sign": {"agree": 3, "disagree": 0}, "on_each_pair's_order": {"agree": 3, "disagree": 0}}, "r²SCAN against r²SCAN+rVV10": {"on_each_member's_sign": {"agree": 3, "disagree": 0}, "on_each_pair's_order": {"agree": 3, "disagree": 0}, "mean_difference": 8.77, "mean_absolute_difference_as_percent_of_the_mean_size": 6.8, "mean_absolute_difference_in_changes_between_members_as_percent_of_their_mean_size": 1.5}, "PBEsol against r²SCAN+rVV10": {"on_each_member's_sign": {"agree": 3, "disagree": 0}, "on_each_pair's_order": {"agree": 3, "disagree": 0}, "mean_difference": 0.167, "mean_absolute_difference_as_percent_of_the_mean_size": 0.9, "mean_absolute_difference_in_changes_between_members_as_percent_of_their_mean_size": 12.7}, "LDA against r²SCAN+rVV10": {"on_each_member's_sign": {"agree": 3, "disagree": 0}, "on_each_pair's_order": {"agree": 3, "disagree": 0}, "mean_difference": -0.433, "mean_absolute_difference_as_percent_of_the_mean_size": 1.0, "mean_absolute_difference_in_changes_between_members_as_percent_of_their_mean_size": 12.4}, "HSE06 against r²SCAN+rVV10": {"on_each_member's_sign": {"agree": 3, "disagree": 0}, "on_each_pair's_order": {"agree": 3, "disagree": 0}, "mean_difference": 21.3, "mean_absolute_difference_as_percent_of_the_mean_size": 16.6, "mean_absolute_difference_in_changes_between_members_as_percent_of_their_mean_size": 15.4}}}, {"quantity": "the barrier on the lowest free path found, in meV per formula unit", "methods_and_checks": ["DFT, from structures that the learned potential PET-MAD proposed. Each semilocal functional has its own relaxations, and any other method is a single point on those of r²SCAN+rVV10. A film is a bulk cell, strained from its own composition's stress-free polar phase. A barrier is its top over the starting state, so it leaves out the larger climb from any lower structure on the way. On a free path the rows of atoms needn't reverse in step, so its barrier depends on the cell's size. The main method is r²SCAN+rVV10. The other methods have only the saddle that is highest in the main one. Barriers have no measured values. The nearest checks against measurements follow, for r²SCAN+rVV10. The steepest slope of a uniform reversal's energy against its polarisation, on the route where it's least, against the coercive fields along c of (111) HfO2 films with Ce, Y or Zr: 7.7 times as large on 5 values (mark 50%). This missed our marks. Films switch by nuclei and moving walls."], "members": [{"member": "Hf0.5Zr0.5O2", "note": "Not every route had a reversed state to search towards.", "r²SCAN+rVV10": 24.1, "r²SCAN": 29.4, "PBEsol": 25.9, "LDA": 23.5, "HSE06": 33.4}, {"member": "HfO2", "note": "Not every route had a reversed state to search towards.", "r²SCAN+rVV10": 25.4, "r²SCAN": 30.6, "PBEsol": 26.4, "LDA": 24.6, "HSE06": 31.7}, {"member": "ZrO2", "note": "Not every route had a reversed state to search towards.", "r²SCAN+rVV10": 23.0, "r²SCAN": 28.5, "PBEsol": 24.8, "LDA": 22.9, "HSE06": 33.5}], "agreement": {"margin": 2.0, "all methods": {"on_each_member's_sign": {"agree": 3, "disagree": 0}, "on_each_pair's_order": {"agree": 0, "disagree": 0, "too_close_to_tell": 3}}, "r²SCAN against r²SCAN+rVV10": {"on_each_member's_sign": {"agree": 3, "disagree": 0}, "on_each_pair's_order": {"agree": 1, "disagree": 0, "too_close_to_tell": 2}, "mean_difference": 5.33, "mean_absolute_difference_as_percent_of_the_mean_size": 22.1, "mean_absolute_difference_in_changes_between_members_as_percent_of_their_mean_size": null}, "PBEsol against r²SCAN+rVV10": {"on_each_member's_sign": {"agree": 3, "disagree": 0}, "on_each_pair's_order": {"agree": 0, "disagree": 0, "too_close_to_tell": 3}, "mean_difference": 1.53, "mean_absolute_difference_as_percent_of_the_mean_size": 6.3, "mean_absolute_difference_in_changes_between_members_as_percent_of_their_mean_size": null}, "LDA against r²SCAN+rVV10": {"on_each_member's_sign": {"agree": 3, "disagree": 0}, "on_each_pair's_order": {"agree": 0, "disagree": 0, "too_close_to_tell": 3}, "mean_difference": -0.5, "mean_absolute_difference_as_percent_of_the_mean_size": 2.1, "mean_absolute_difference_in_changes_between_members_as_percent_of_their_mean_size": null}, "HSE06 against r²SCAN+rVV10": {"on_each_member's_sign": {"agree": 3, "disagree": 0}, "on_each_pair's_order": {"agree": 0, "disagree": 0, "too_close_to_tell": 3}, "mean_difference": 8.7, "mean_absolute_difference_as_percent_of_the_mean_size": 36.0, "mean_absolute_difference_in_changes_between_members_as_percent_of_their_mean_size": null}}}, {"quantity": "the polarisation that reverses across the cation planes, in μC/cm²", "methods_and_checks": ["DFT, from structures that the learned potential PET-MAD proposed. Each semilocal functional has its own relaxations, and any other method is a single point on those of r²SCAN+rVV10. A film is a bulk cell, strained from its own composition's stress-free polar phase. The nearest checks against measurements follow, for r²SCAN+rVV10. The polarisation by the tetragonal route, against spontaneous ones inferred from Y-doped HfO2 films: 12% off on 3 values (mark 20%). This met our marks. That polarisation, against √3 times the remanent one of (111) HfO2 films with Ce, Y or Zr: 2.1 times as large on 5 values (mark 20%); the changes are 46% off; 2 of 2 go the right way. This missed our marks. A remanent value counts only the part of a film that is polar and switches."], "members": [{"member": "Hf0.5Zr0.5O2", "r²SCAN+rVV10": 60.0, "r²SCAN": 61.8, "PBEsol": 60.6, "LDA": 60.0}, {"member": "HfO2", "r²SCAN+rVV10": 61.1, "r²SCAN": 62.9, "PBEsol": 61.6, "LDA": 61.0}, {"member": "ZrO2", "r²SCAN+rVV10": 59.7, "r²SCAN": 61.5, "PBEsol": 60.3, "LDA": 59.8}], "agreement": {"margin": 0.3, "all methods": {"on_each_member's_sign": {"agree": 3, "disagree": 0}, "on_each_pair's_order": {"agree": 2, "disagree": 0, "too_close_to_tell": 1}}, "r²SCAN against r²SCAN+rVV10": {"on_each_member's_sign": {"agree": 3, "disagree": 0}, "on_each_pair's_order": {"agree": 2, "disagree": 0, "too_close_to_tell": 1}, "mean_difference": 1.8, "mean_absolute_difference_as_percent_of_the_mean_size": 3.0, "mean_absolute_difference_in_changes_between_members_as_percent_of_their_mean_size": 0.0}, "PBEsol against r²SCAN+rVV10": {"on_each_member's_sign": {"agree": 3, "disagree": 0}, "on_each_pair's_order": {"agree": 2, "disagree": 0, "too_close_to_tell": 1}, "mean_difference": 0.567, "mean_absolute_difference_as_percent_of_the_mean_size": 0.9, "mean_absolute_difference_in_changes_between_members_as_percent_of_their_mean_size": 7.1}, "LDA against r²SCAN+rVV10": {"on_each_member's_sign": {"agree": 3, "disagree": 0}, "on_each_pair's_order": {"agree": 2, "disagree": 0, "too_close_to_tell": 1}, "mean_difference": 0.0, "mean_absolute_difference_as_percent_of_the_mean_size": 0.1, "mean_absolute_difference_in_changes_between_members_as_percent_of_their_mean_size": 14.3}}}]}